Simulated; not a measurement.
{"formula": "C10H17Cl3CuN4O", "space_group": "P-1", "property": "band gap", "method": {"name": "HSE06, without phonons or spin–orbit coupling", "program": "dft", "known_error": "In our tests on nine magnetic oxides of copper, HSE06's gap was always wider than the measured one, by 1.4 eV on average."}, "notes": ["Excitations within a partly filled d shell can absorb light far below this gap.", "Coordinates of k are in the reciprocal axes of the conventional cell.", "The remaining notes are on the crystal's structure and ground state.", "r²SCAN binds monovalent Cu in halides too weakly against divalent Cu and the metal, by 0.3 to 0.5 eV for each Cu atom in our tests against measurement. So it makes the real CuCl, CuBr and CuI unstable, and halides with less Cu too stable.", "r²SCAN+rVV10 can choose the wrong magnetic order, or give one to a crystal that really has none."], "values": {"band_gap_eV": 3.18, "gap_type": "indirect, but nearly direct", "valence_top_at": "zone-boundary point k = (−0.5, 0.5, 0.5)", "conduction_bottom_at": "zone-boundary point k = (0.5, 0, 0)", "least_direct_gap_eV": 3.21, "least_direct_gap_at": "zone-boundary point k = (−0.5, 0.5, 0.5)", "sizes_of_the_largest_moments_within_atomic_spheres_μB": {"Cu": 0.67}}, "structure": {"cell": {"a": 8.241, "b": 10.512, "c": 10.617, "alpha": 101.89, "beta": 108.06, "gamma": 110.8}, "sites": [["N", "2i", 0.0523, 0.2475, 0.1956], ["N", "2i", 0.1384, 0.8263, 0.3772], ["N", "2i", 0.2133, 0.307, 0.1771], ["N", "2i", 0.3023, 0.8594, 0.4858], ["H", "2i", 0.0618, 0.3797, 0.937], ["H", "2i", 0.0815, 0.8994, 0.3718], ["H", "2i", 0.1251, 0.5639, 0.6431], ["H", "2i", 0.1415, 0.7357, 0.6382], ["H", "2i", 0.1809, 0.3079, 0.8533], ["H", "2i", 0.1985, 0.4841, 0.8632], ["H", "2i", 0.2749, 0.7232, 0.797], ["H", "2i", 0.2549, 0.2425, 0.1222], ["H", "2i", 0.3728, 0.9554, 0.5766], ["H", "2i", 0.3615, 0.1996, 0.4472], ["H", "2i", 0.3869, 0.9129, 0.2165], ["H", "2i", 0.4024, 0.4386, 0.6921], ["H", "2i", 0.4325, 0.1037, 0.7782], ["H", "2i", 0.4795, 0.6522, 0.2246], ["H", "2i", 0.4864, 0.6334, 0.5544], ["H", "2i", 0.4598, 0.1985, 0.322], ["H", "2i", 0.4779, 0.495, 0.1214], ["Cu", "2i", 0.1161, 0.9624, 0.881], ["C", "2i", 0.0254, 0.3573, 0.2579], ["C", "2i", 0.0693, 0.6915, 0.2863], ["C", "2i", 0.1037, 0.3735, 0.8486], ["C", "2i", 0.1384, 0.6675, 0.7031], ["C", "2i", 0.1739, 0.4903, 0.2789], ["C", "2i", 0.1947, 0.6351, 0.341], ["C", "2i", 0.2923, 0.4531, 0.2259], ["C", "2i", 0.3404, 0.745, 0.467], ["C", "2i", 0.4713, 0.5453, 0.2192], ["C", "2i", 0.4898, 0.2546, 0.4312], ["O", "2i", 0.5031, 0.0937, 0.7214], ["Cl", "2i", 0.0518, 0.9651, 0.6552], ["Cl", "2i", 0.1524, 0.9539, 0.1056], ["Cl", "2i", 0.3867, 0.1755, 0.9769]], "relaxed_in": "r²SCAN+rVV10", "starting_structure": "a measured one from the Crystallography Open Database"}, "ground_state": {"method": "r²SCAN+rVV10", "program": "dft", "energy_above_hull_meV_per_atom": 202, "band_gap_eV": 1.44, "magnetic_order": "antiferromagnetic"}, "run_times": {"this_property": ["HSE06 single point with band energies (72 atoms, 12 k-points, bands at 7 k-points, spin-polarised): 3.9 min on 32 vCPUs (Intel Xeon)."]}}